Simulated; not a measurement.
{"formula": "RbYBe2F8", "space_group": "C2/m", "property": "relaxed structure and formation energy", "method": {"name": "r²SCAN", "program": "dft", "known_error": "On oxides and halides in our tests, it missed measured formation enthalpies by 0.07 eV per atom and volumes by 1% on average. Its competing phases and elements may have used any of our builds. Put on one zero, their energies agreed within 0.13 meV per atom in nine of ten, but about one magnetic run in fifty ended in another state."}, "notes": ["A learned potential took the relaxation's first steps, and DFT finished it. No distortion of lower symmetry was looked for, except any that an order of spins or orbitals brings, so the crystal may be unstable against one.", "The hull is built from a list of measured and predicted phases of these elements, in the same method. Most of those were relaxed by a learned potential and then loosely by DFT, which in a few left the potential's cell as it was.", "In our tests the cohesive energies of 22 transition metals missed by 0.4 eV per atom on average, and a compound carries its elements' errors in proportion.", "A label such as F1 counts that element's sites, in the structure's order.", "The formation energy is relative to bcc Rb, hcp Y (ferromagnetic in r²SCAN, unlike the real metal; the moments lower that metal by about 40 meV per Y atom), hcp Be and F₂ molecules.", "Our list of phases has no other structure of this formula, so none was compared.", "The gap of a halide in r²SCAN is typically 25 to 35% too narrow, by our tests."], "structure": {"cell": {"a": 8.463, "b": 5.472, "c": 8.404, "beta": 94.06}, "sites": [["Rb", "2a", 0, 0, 0], ["Y", "2c", 0, 0, 0.5], ["Be", "4i", 0.3761, 0, 0.7172], ["F", "4i", 0.2518, 0, 0.5673], ["F", "4i", 0.308, 0, 0.8744], ["F", "8j", 0.0197, 0.2671, 0.3097]], "relaxed_in": "r²SCAN", "before_relaxation": {"source": "a calculated one from the Alexandria database", "space_group": "C2/m", "cell": {"a": 8.586, "b": 5.545, "c": 8.468, "beta": 94.43}, "sites": [["Rb", "2a", 0, 0, 0], ["Y", "2c", 0, 0, 0.5], ["Be", "4i", 0.3762, 0, 0.7199], ["F", "4i", 0.249, 0, 0.572], ["F", "4i", 0.3127, 0, 0.8789], ["F", "8j", 0.0215, 0.2672, 0.31]]}}, "values": {"formation_energy_eV_per_atom": -3.729, "energy_above_hull_meV_per_atom": 68, "cohesive_energy_eV_per_atom": 5.35, "band_gap_eV": 7.51, "gap_is_direct": true, "least_direct_gap_eV": 7.51, "density_g_per_cm3": 2.95, "volume_Å3_per_atom": 16.18, "magnetic_order": "none", "dimensions_of_bonding": 3, "is_polar": false, "nearest_neighbours_Å": {"Be–F": 1.48, "Y–F": 2.17, "Rb–F": 2.88}, "neighbours": {"Rb": "10 F (2 at 2.88, 4 at 2.98 and 4 at 3.32 Å)", "Y": "6 F (2 at 2.17 and 4 at 2.18 Å) [YF₆ octahedron, angles 84 to 96°]", "Be": "4 F (1 at 1.48 and 3 at 1.58 Å) [BeF₄ tetrahedron, angles 103 to 116°]", "F1": "1 Be at 1.58 Å and 1 Y at 2.17 Å", "F2": "1 Be at 1.48 Å and 3 Rb (1 at 2.88 and 2 at 3.32 Å)", "F3": "1 Be at 1.58 Å, 1 Y at 2.18 Å and 1 Rb at 2.98 Å"}, "shortest_distances_of_other_pairs_Å": {"Y–Be": 3.49, "Rb–Be": 3.73}, "lowest_mixture_of_other_formulas": [{"formula": "RbYBeF6", "space_group": "P2_1/m", "share_of_atoms": 0.75, "formation_energy_eV_per_atom": -3.895, "structure_is_from": "the Materials Project"}, {"formula": "BeF2", "space_group": "P3_121", "share_of_atoms": 0.25, "formation_energy_eV_per_atom": -3.503, "structure_is_from": "the Materials Project"}], "energy_above_that_mixture_meV_per_atom": 68}, "notes_on_the_results": {"notes": ["Through its 6 F, Y shares corners with 6 Be. Through its 4 F, Be shares corners with 3 Y. That count leaves out Rb.", "No moments survive from a start with parallel spins.", "The band gap is direct, at Γ."]}, "run_times": {"relaxation_and_ground_state": ["The learned potential PET-MAD, first guess at the structure, which DFT may not use (12 atoms): 11 s on 4 vCPUs (AMD EPYC).", "r²SCAN single point, 2 runs (12 atoms): 11 s (50 k-points, spin-polarised) and 14 s (243 k-points) on 4 vCPUs (Intel Xeon).", "r²SCAN relaxation (12 atoms, 50 k-points, 7 steps): 15 s on 4 vCPUs (Intel Xeon).", "r²SCAN single point with band energies, 2 runs (12 atoms, 50 k-points): 10 s (bands at 11 k-points) and 15 s (bands at 78 k-points) on 4 vCPUs (Intel Xeon).", "Together these used 5.1 vCPU-minutes."]}}